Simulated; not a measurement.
{"formula": "C14H14N4O6", "space_group": "P-1", "property": "refractive index and optical absorption", "method": {"name": "r²SCAN+rVV10 by independent particles, moved to HSE06's gap, without excitons, local fields, phonons or spin–orbit coupling", "program": "dft", "known_error": "In our tests on three crystals of molecules or rare-gas atoms the refractive index was 6 to 9% too high, partly because their relaxed cells are denser than the measured ones."}, "notes": ["Local fields, which are strong in a molecule or a molecular ion, would lower the index most along its bonds, and can halve the birefringence, though they hardly changed a carbonate's.", "The onsets rest on HSE06's gap, which is too narrow in such crystals, and leave out excitons, which lower a real edge and so take back much of that error, or reverse it. In our two tests, that gap lay 0.3 and 0.4 eV above the measured edge of absorption.", "Coordinates of k are in the reciprocal axes of the conventional cell."], "caution": "Some of these results are doubtful; see the notes after them.", "values": {"refractive_index_at_long_wavelengths": 1.83, "electronic_permittivity": 3.34, "refractive_index_at_589_nm": 1.92, "refractive_index_at_589_nm_by_polarisation": {"at 53° from c": 1.54, "at 41° from a": 1.93, "at 33° from b": 2.21}, "birefringence_at_long_wavelengths": 0.541, "birefringence_at_589_nm": 0.673, "abbe_number": null, "onset_of_direct_absorption_at_1_per_μm_eV": 2.72, "onset_above_band_gap_eV": 0.1, "onset_of_direct_absorption_at_10_per_μm_eV": 3.71, "direct_absorption_at_589_nm_per_μm": 0, "efficiency_of_an_ideal_solar_cell_0.5_μm_thick_by_direct_absorption_percent": 6.8}, "structure": {"cell": {"a": 6.405, "b": 6.596, "c": 8.953, "alpha": 89.12, "beta": 85.43, "gamma": 64.46}, "sites": [["C", "2i", 0.0415, 0.161, 0.2564], ["C", "2i", 0.0273, 0.5822, 0.5394], ["C", "2i", 0.0989, 0.3132, 0.3265], ["C", "2i", 0.137, 0.8815, 0.6749], ["C", "2i", 0.2562, 0.7705, 0.5419], ["C", "2i", 0.4, 0.3506, -0.0048], ["C", "2i", 0.5085, 0.5723, 0.144], ["H", "2i", 0.1292, 0.0782, 0.1509], ["H", "2i", 0.2395, 0.3507, 0.2805], ["H", "2i", 0.2142, 0.4604, 1.0202], ["H", "2i", 0.3267, 0.6881, 0.1743], ["H", "2i", 0.3969, 0.8029, 0.4893], ["H", "2i", 0.4222, 0.1786, -0.02], ["H", "2i", 0.3898, 0.4361, 0.7622], ["O", "2i", 0.09, 0.142, 0.8576], ["O", "2i", 0.3618, 0.0748, 0.6791], ["O", "2i", 0.525, 0.3524, 0.1197], ["N", "2i", 0.2019, 0.6233, 0.4755], ["N", "2i", 0.2012, 0.0433, 0.7422]], "relaxed_in": "r²SCAN+rVV10", "starting_structure": "a measured one from the Crystallography Open Database"}, "ground_state": {"method": "r²SCAN+rVV10", "program": "dft", "energy_above_hull_meV_per_atom": 429, "magnetic_order": "none"}, "notes_on_the_results": {"notes": ["Every transition is moved up by 1.12 eV, which makes the least direct gap 2.61 eV, as in HSE06. That is also its band gap.", "The transition across r²SCAN+rVV10's least direct gap, at the zone-boundary point k = (0.5, 0, 0.5), is weak: its Kane energy 2|p|²/m is 0.03 eV, as a mean over polarisations. The first transition at that point whose mean Kane energy is 1 eV or more lies 1.12 eV higher.", "Some polarisation reaches 1 per μm at 2.63 eV, but from 3.13 to 3.32 eV none does, and only at 3.54 eV do they all. The first polarisation lies at 44° from c and the last at 22° from c, 63° apart. In between, the strongest absorption falls back to 0.00 per μm, at 3.24 eV.", "Up to 10 eV, the mean ε₂, smoothed by 0.1 eV, has 6 peaks, of which the lowest in energy and the most prominent are 0.27 at 2.9 eV, 6.3 at 3.9 eV, 2.9 at 6.4 eV and 2.2 at 7.1 eV.", "The mean index rises by 0.0983 from 656 to 486 nm, for an Abbe number of 9.3, which doesn't count, since the crystal absorbs at or near those wavelengths.", "Sunlight (AM1.5G) offers 4.9 mA/cm² above the band gap of 2.61 eV, of which a film 500 nm thick on a mirror, with no reflection at its front, absorbs 3.2. With only the radiative loss of a perfect absorber with that gap, a film's efficiency would be 6.8%.", "A weaker band lies below the main absorption, and the onset at 1 per μm may be either's.", "The remaining notes are on the crystal's structure and ground state.", "Its volume ends 7% smaller than in the measured structure from which it began. The calculation leaves out thermal and zero-point expansion.", "In our tests on crystals of molecules, so narrow a gap in r²SCAN+rVV10 was typically 25 to 40% narrower than HSE06's, which may itself be too narrow."]}, "run_times": {"this_property": ["HSE06 single point with band energies (38 atoms, 48 k-points, bands at 4 k-points): 36 s on 32 vCPUs (Intel Xeon).", "r²SCAN+rVV10 single point with independent-particle optics (38 atoms, 60 k-points, 150 bands, k·p interpolation between the k-points): 35 s on 16 vCPUs (Intel Xeon).", "r²SCAN+rVV10 single point with independent-particle optics (38 atoms, 60 k-points, 1 k-point for the optics, 45 empty bands): 24 s on 16 vCPUs (Intel Xeon).", "Together these used 35 vCPU-minutes."]}}